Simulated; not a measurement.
{"formula": "La5Au2Bi", "space_group": "I4/mcm", "property": "Bader charges", "method": {"name": "r²SCAN, with Bader's analysis of the density", "program": "our DFT code", "known_error": "In our tests on over 100 crystals, our DFT code's and VASP's mean charges of an element differed by 0.01 e in the median, and by about 0.3 e at most, in perchlorates, where our DFT code's match a calculation with all the electrons."}, "notes": ["Sites are numbered by element in the order of the structure's list, and are given only where an element's atoms differ by 0.05 e or more.", "A Bader charge is not an oxidation state: in a salt it's usually smaller, and in an alloy it also counts how the atoms share the space.", "Our own script averages the atoms' charges, and gives any maximum of the density on a bond between two like atoms of a non-metal or metalloid to those atoms.", "The values leave out spin–orbit coupling."], "caution": "Some of these results are doubtful; see the notes after them.", "values": {"mean_charges_e": null}, "structure": {"cell": {"a": 8.535, "c": 13.881}, "sites": [["La", "4c", 0, 0, 0], ["La", "16l", 0.1553, 0.6553, 0.1419], ["Au", "8h", 0.362, 0.862, 0], ["Bi", "4a", 0, 0, 0.25]], "relaxed_in": "r²SCAN", "starting_structure": "a calculated one, made by putting other elements into a structure from the Materials Project or the Crystallography Open Database and relaxing it with the learned potential PET-OMat"}, "ground_state": {"method": "r²SCAN", "program": "our DFT code", "energy_above_hull_meV_per_atom": 30, "magnetic_order": "ferromagnetic"}, "notes_on_the_results": {"notes": ["A run for this analysis departs from the ground state's: a moment differs by 0.28 μB. So one of the two isn't converged, or they are in different states. For that reason its figures, which follow, don't count as the crystal's values.", "Bader charges, in e, as each element's mean: La +1.15, Au −1.96 and Bi −1.80.", "Where an element's atoms differ, their charges by site are: La1 +1.29 and La2 +1.11.", "The atoms' regions have mean volumes, in Å³, of: La 27.5, Au 35.0 and Bi 45.1.", "The remaining notes are on the crystal's structure and ground state.", "DFT often gives a metal weak moments that the real one lacks, so this one's may not be real."]}, "run_times": {"this_property": ["Our DFT code, r²SCAN single point with Bader charges, 2 runs (16 atoms, 200 k-points, spin-polarised): 69 to 90 s each on 16 vCPUs (AMD EPYC)."]}}